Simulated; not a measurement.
{"formula": "Zr3Pd2Al4", "space_group": "C2/m", "property": "electric field gradients and quadrupole couplings", "method": {"name": "r²SCAN", "program": "our DFT code", "known_error": "In our tests on 74 crystals, 83 quadrupole couplings of various elements lay typically 10% from the measured ones, and within 25% four times in five, though small ones can be far off."}, "notes": ["The gradients are for atoms at rest. Vzz is the tensor's principal value of largest size. A coupling is the size of eQVzz/h, for the isotope's tabulated quadrupole moment Q (Stone, IAEA, INDC(NDS)-0833, 2021). A site's number counts its element's sites in the structure's order.", "The gradient at Pd is what is left of large parts that cancel. In our repeats of gradients over 0.3 × 10²¹ V/m² that passed our other checks, our DFT code's and VASP's sizes differed by over a quarter at 3 of 36 sites of Pd and 12 of 55 of Pt."], "caution": "Some of these results are doubtful; see the notes after them.", "values": {"sites": {"Zr1": {"Vzz_1e21_V_per_m2": -10.4, "asymmetry": 0.46, "isotope": "91Zr", "quadrupole_coupling_size_MHz": 44.2, "highest_NQR_line_MHz": 12.7}, "Zr2": {"Vzz_1e21_V_per_m2": -10.3, "asymmetry": 0.31, "isotope": "91Zr", "quadrupole_coupling_size_MHz": 43.9, "highest_NQR_line_MHz": 12.9}, "Pd": {"Vzz_1e21_V_per_m2": 4.39, "asymmetry": 0.32, "isotope": "105Pd", "quadrupole_coupling_size_MHz": 70.0, "highest_NQR_line_MHz": 20.6}, "Al1": {"Vzz_1e21_V_per_m2": 2.71, "asymmetry": 0.79, "Vzz_axis": "towards a neighbouring Pd", "isotope": "27Al", "quadrupole_coupling_size_MHz": 9.59, "highest_NQR_line_MHz": 2.63}, "Al2": {"Vzz_1e21_V_per_m2": 2.45, "asymmetry": 0.67, "Vzz_axis": "at 89° to its shortest bond (to Pd)", "isotope": "27Al", "quadrupole_coupling_size_MHz": 8.7, "highest_NQR_line_MHz": 2.43}}}, "structure": {"cell": {"a": 9.83, "b": 4.431, "c": 8.388, "beta": 118.8}, "sites": [["Zr", "2a", 0, 0, 0], ["Zr", "4i", 0.347, 0, 0.3207], ["Pd", "4i", 0.3821, 0, 0.7183], ["Al", "4i", 0.0886, 0, 0.4146], ["Al", "4i", 0.2876, 0, 0.9477]], "relaxed_in": "r²SCAN", "starting_structure": "a calculated one from the Alexandria database"}, "ground_state": {"method": "r²SCAN", "program": "our DFT code", "energy_above_hull_meV_per_atom": 93, "magnetic_order": "none"}, "notes_on_the_results": {"notes": ["By Löwdin's projections, Al1's p orbital along the axis of Vzz holds 0.72 electrons, and the two across it 0.85 each on average; Al2's p orbital along the axis of Vzz holds 0.78 electrons, and the two across it 0.83 each on average. These counts move charge from anions to cations, so they compare only between sites with like neighbours, and to about 0.03 electron. In our tests an imbalance of under 0.2 electron followed the gradient poorly.", "At Zr1, Zr2 and Pd, a coarser mesh of k-points may change the gradient by up to a quarter, or by 0.04 × 10²¹ V/m² where it is small."]}, "run_times": {"this_property": ["Our DFT code, r²SCAN single point with electric field gradients, 2 runs (9 atoms): 13 s (2,700 k-points) and 13 s (1,176 k-points) on 16 vCPUs (AMD EPYC).", "Our DFT code, r²SCAN single point (9 atoms, 576 k-points): 10 s on 16 vCPUs (AMD EPYC).", "Together these used 9.6 vCPU-minutes."]}}